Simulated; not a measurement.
{"formula": "MnAgZn2", "space_group": "P4/mmm", "property": "altermagnetism and spin splitting", "method": {"name": "r²SCAN", "program": "dft", "known_error": "Its classing of a given order agreed with a second analysis for all 137 antiferromagnets in our tests, so it is as sure as the calculated order and structure."}, "notes": ["The remaining notes are on the crystal's structure and ground state.", "r²SCAN can give a metal moments that are too large, or that the real one lacks, and can choose the wrong order."], "values": {"is_altermagnet": false, "largest_spin_moment_within_a_sphere_μB": 3.84}, "structure": {"cell": {"a": 2.85, "c": 7.378}, "sites": [["Mn", "1a", 0, 0, 0], ["Ag", "1b", 0, 0, 0.5], ["Zn", "2h", 0.5, 0.5, 0.2428]], "relaxed_in": "r²SCAN", "starting_structure": "a calculated one from the Alexandria database"}, "ground_state": {"method": "r²SCAN", "program": "dft", "energy_above_hull_meV_per_atom": 25, "magnetic_order": "antiferromagnetic"}, "notes_on_the_results": {"notes": ["In the calculated order, spins are parallel out to 6.37 Å, and opposed in all of the Mn–Mn pairs at 7.38 Å and in all at 7.91 Å. The real crystal's pattern can be another.", "It isn't an altermagnet, since a translation takes one spin's atoms to the other's, which makes the two spins' bands the same at every k-point. None of the orders that were searched is one."]}}